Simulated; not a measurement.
{"formula": "TiFeAl", "space_group": "Pnma", "property": "magnetic ordering temperature, exchange couplings and magnons", "method": {"name": "r²SCAN linear response, with a classical Monte Carlo", "program": "The DFT code and UppASD 6.0.2"}, "notes": ["The spins are turned slightly, with all the electrons free to relax, and the energy is mapped on E = −Σ J e·e over pairs of unit vectors, so a positive J favours parallel spins.", "The Curie–Weiss temperature is much rougher than an ordering temperature, and can have the wrong sign where couplings compete.", "A coupling's neighbours are the number of such pairs that an atom of its first site has, on average.", "The remaining notes are on the crystal's structure and ground state.", "r²SCAN puts the magnetic metals Cr, Fe and Co too low in energy beside many of their compounds, so one that has been made can seem unstable, most of all where that element is among its competing phases.", "r²SCAN can give a metal moments that are too large, or that the real one lacks, and can choose the wrong order."], "caution": "Some of these results are doubtful; see the notes after them.", "values": {"curie_temperature_K": 466, "mean_field_temperature_K": 748, "curie_weiss_temperature_K": 748, "model_keeps_the_order": true, "magnon_bandwidth_meV": 360, "mean_spins_by_hirshfeld_partitioning_μB": {"Fe": 1.94}, "chief_couplings": [{"pair": "Fe–Fe", "distance_Å": 3.19, "neighbours": 2, "J_meV": 42.6}, {"pair": "Fe–Fe", "distance_Å": 3.59, "neighbours": 2, "J_meV": 41.3}, {"pair": "Fe–Fe", "distance_Å": 4.18, "neighbours": 2, "J_meV": -0.9}, {"pair": "Fe–Fe", "distance_Å": 4.38, "neighbours": 4, "J_meV": -4.1}, {"pair": "Fe–Fe", "distance_Å": 5.37, "neighbours": 2, "J_meV": 23.5}, {"pair": "Fe–Fe", "distance_Å": 5.84, "neighbours": 2, "J_meV": -2.3}, {"pair": "Fe–Fe", "distance_Å": 6.35, "neighbours": 4, "J_meV": 1.8}, {"pair": "Fe–Fe", "distance_Å": 8.4, "neighbours": 2, "J_meV": -3.5}]}, "structure": {"cell": {"a": 5.37, "b": 4.176, "c": 7.575}, "sites": [["Ti", "4c", 0.0271, 0.25, 0.2223], ["Fe", "4c", 0.1828, 0.25, 0.9078], ["Al", "4c", 0.181, 0.25, 0.5734]], "relaxed_in": "r²SCAN", "starting_structure": "a calculated one from the Open Quantum Materials Database"}, "ground_state": {"method": "r²SCAN", "program": "dft", "energy_above_hull_meV_per_atom": 71, "magnetic_order": "ferrimagnetic"}, "notes_on_the_results": {"notes": ["In this calculation it is a metal. The moments on Ti (0.88 μB) and Al (0.11 μB) count as induced, and not as spins. Induced moments are by Hirshfeld's partitioning. The spins of Fe are given the atoms' own moments, by Hirshfeld's partitioning, since the DFT code's figure for the moment that turns with each is much smaller, or of the other sign. The magnons depend on that choice, and are rough.", "All of one atom's couplings add up to: Fe +193 meV. The model fades them out between 12 and 24 Å, and each sum is of the faded ones, though the chief couplings are given whole.", "In the model this order is stable against every small turn, so no spiral, canting or other order lies lower.", "The magnons are from linear spin-wave theory without anisotropy, and the stiffness D of ħω = Dq² is 409 meV Å², the geometric mean of three principal values that run from 120 to 930. That is an exchange stiffness A of 3.6 pJ/m. The stiffness is for the crystal's own net moment, which is 0.49 times the sum of the model's spins. With the two so far apart, neither stiffness is given as a value. The higher magnons would be broadened by the electrons' spin flips.", "The response is on a k-mesh of 648 points, with a smearing of 0.1 eV.", "A metal's distant couplings converge slowly. In our test on 142 metals of up to 16 atoms, by the force theorem, a k-mesh 1.5 times as fine, with the couplings faded out by 36 Å, changed the mean-field temperature by a median 1%. It changed those stiffnesses and magnon speeds that we would give as values by a median 3%, and one in ten by over 14%, and it reversed the order's stability against small turns in 9 of the metals.", "The remaining notes are on the crystal's structure and ground state.", "Another structure of this formula, one from the Materials Project in space group Amm2, lies 46 meV per atom below the crystal."]}, "run_times": {"this_property": ["r²SCAN single point (12 atoms, 90 k-points, spin-polarised, light settings): 9 s on 4 vCPUs (AMD EPYC).", "r²SCAN single point with exchange couplings (12 atoms, 648 k-points, spin-polarised): 24 min on 8 vCPUs (Intel Xeon).", "UppASD, classical Heisenberg Monte Carlo temperature scan with the model's ground state and spin waves (4 spins and 2,712 couplings per cell, supercells of some thousands of spins): 5.1 min on 4 vCPUs (AMD EPYC).", "Together these used 3.5 vCPU-hours."]}}